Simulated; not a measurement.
{"formula": "Cs4PuF7", "space_group": "C2/m", "property": "relaxed structure and formation energy", "method": {"name": "r²SCAN", "program": "dft", "known_error": "On compounds of Pa to Cm in our tests, with or without rVV10, it missed over 50 measured formation enthalpies by 0.07 to 0.08 eV per atom and 147 volumes by 2.2% on average."}, "notes": ["A learned potential took the relaxation's first steps, and DFT finished it. No distortion of lower symmetry was looked for, except any that an order of spins or orbitals brings, so the crystal may be unstable against one.", "The values with spin–orbit coupling rest on a further run, with no atom moved and the spins started along c. All the others leave it out. With Pa to Cm we haven't tested the coupling's effect on the formation energy against measurement, and it can differ much between functionals and between programs.", "The hull is built from a list of measured and predicted phases of these elements, in the same method. Most of those were relaxed by a learned potential and then loosely by DFT, which in a few left the potential's cell as it was.", "In our tests the cohesive energies of Th to Cm missed by up to 1 eV per atom.", "The density takes Pu's mass number as 244.", "A label such as Cs1 counts that element's sites, in the structure's order.", "The formation energy is relative to bcc Cs, distorted δ-Pu (not its usual form, antiferromagnetic in r²SCAN, unlike the real metal) and F₂ molecules.", "Our list of phases has no other structure of this formula, so none was compared.", "A partly filled 5f shell has several states in r²SCAN, and a calculation can end in one that is up to 0.1 eV per atom above the lowest, with another gap and another ranking of the magnetic orders.", "The moments on plutonium are the spins alone, without the orbital moment, which opposes the spin and is usually as large or larger. The real moments on plutonium, and their order, may be quite different, or they may vanish. With five 5f electrons plutonium's real moment is about 1 μB at most, and with six it is zero, so a larger spin here doesn't mean a larger real moment.", "Plutonium has no stable isotope, so this crystal is radioactive.", "With spin–orbit coupling a gap in r²SCAN is usually too narrow, so it needn't be nearer the real one than the gap without.", "r²SCAN can choose the wrong magnetic order, or give one to a crystal that really has none."], "caution": "Some of these results are doubtful; see the notes after them.", "values": {"formation_energy_eV_per_atom": -3.256, "energy_above_hull_meV_per_atom": 73, "cohesive_energy_eV_per_atom": 4.27, "band_gap_eV": 1.32, "gap_is_direct": false, "least_direct_gap_eV": 1.36, "density_g_per_cm3": 4.7, "volume_Å3_per_atom": 26.77, "magnetic_order": "ferromagnetic", "kind_of_order_is_decided_in_this_method": false, "net_moment_μB_per_formula_unit": 5.0, "formation_energy_with_spin_orbit_eV_per_atom": -3.244, "band_gap_with_spin_orbit_eV": 1.1, "dimensions_of_bonding": 3, "is_polar": false, "nearest_neighbours_Å": {"Pu–F": 2.25, "Cs–F": 2.74}, "neighbours": {"Cs1": "6 F (3 at 2.84 to 3.00 and 3 at 3.36 to 3.67 Å) [1 more F at 4.24 Å]", "Cs2": "6 F (5 at 2.74 to 3.09 and 1 at 3.51 Å) [2 more F at 3.78 Å]", "Pu": "6 F (2 at 2.25, 2 at 2.27 and 2 at 2.32 Å) [PuF₆ octahedron]", "F1": "2 Pu at 2.32 Å (180° apart) and 2 Cs at 3.51 Å", "F2": "1 Pu at 2.25 Å and 2 Cs at 2.98 Å", "F3": "1 Pu at 2.27 Å and 4 Cs (2 at 3.09 and 2 at 3.36 Å)", "F4": "5 Cs (4 at 2.74 to 3.00 and 1 at 3.67 Å)"}, "shortest_distances_of_other_pairs_Å": {"Cs–Cs": 3.8}, "lowest_mixture_of_other_formulas": [{"formula": "Cs2PuF5", "space_group": "Pnma", "share_of_atoms": 0.667, "formation_energy_eV_per_atom": -3.565, "structure_is_from": "Alexandria"}, {"formula": "CsF", "space_group": "Fm-3m", "share_of_atoms": 0.333, "formation_energy_eV_per_atom": -2.856, "structure_is_from": "the Materials Project"}], "energy_above_that_mixture_meV_per_atom": 73}, "structure": {"cell": {"a": 22.012, "b": 4.642, "c": 6.632, "beta": 108.52}, "sites": [["Cs", "4i", 0.2972, 0, 0.8143], ["Cs", "4i", 0.4104, 0, 0.4584], ["Pu", "2a", 0, 0, 0], ["F", "2b", 0, 0.5, 0], ["F", "4i", 0.0464, 0, 0.7433], ["F", "4i", 0.0994, 0, 0.2455], ["F", "4i", 0.2812, 0, 0.2463]], "relaxed_in": "r²SCAN", "before_relaxation": {"source": "a calculated one from the Alexandria database", "space_group": "C2/m", "cell": {"a": 22.213, "b": 4.607, "c": 6.912, "beta": 107.63}, "sites": [["Cs", "4i", 0.2984, 0, 0.8248], ["Cs", "4i", 0.4087, 0, 0.4536], ["Pu", "2a", 0, 0, 0], ["F", "2b", 0, 0.5, 0], ["F", "4i", 0.0483, 0, 0.7547], ["F", "4i", 0.097, 0, 0.2441], ["F", "4i", 0.2819, 0, 0.2349]]}}, "notes_on_the_results": {"notes": ["Another state ties with parallel spins, which are shown by convention.", "The lowest orders that were compared lie within 1 meV per magnetic atom of each other, so in this method the crystal would order only below about 10 K, if at all, unless other pairs of spins couple more strongly.", "Through its 6 F, Pu shares corners with 2 Pu (Pu–F–Pu 180°). That count leaves out Cs.", "The magnetic order is undecided, since the lowest states are too close to rank with confidence.", "The gap depends on the order: in r²SCAN and on the same k-points, another state, with opposed spins and no net moment, has a gap that is 0.09 eV wider.", "The band gap is indirect, from the zone-boundary point k = (1, 0, −0.5) to the zone-boundary point k = (0.5, 0.5, 0). Both edges of the gap belong to the majority spin. The least direct gap within one spin lies at the zone-boundary point k = (0.5, 0.5, 0). r²SCAN puts the filled 5f levels of plutonium too high and the empty ones too low, so the real gap may be much wider than r²SCAN's, as it was by 1.5 to 2 eV in our tests of three dioxides. Here k is in the reciprocal axes of the conventional cell."]}, "run_times": {"relaxation_and_ground_state": ["The learned potential PET-OMat, first guess at the structure, which DFT may not use (12 atoms): 7 s on 4 vCPUs (AMD EPYC).", "r²SCAN single point, 10 runs (spin-polarised): from 27 s (12 atoms, 25 k-points, light settings) to 80 s (24 atoms, 12 k-points, light settings) on 4 vCPUs (Intel Xeon), summing to 7.1 min.", "r²SCAN single point, 7 runs (spin-polarised): from 14 s (24 atoms, 18 k-points, light settings) to 6.6 min (48 atoms, 32 k-points, light settings) on 16 vCPUs, summing to 9.7 min.", "r²SCAN relaxation, 2 runs (spin-polarised): 70 s (24 atoms, 18 k-points, 4 steps) and 1.8 min (12 atoms, 30 k-points, 10 steps) on 16 vCPUs (Intel Xeon).", "r²SCAN single point with band energies, 2 runs (12 atoms, 120 k-points, spin-polarised): 52 s (bands at 28 k-points) and 64 s (bands at 67 k-points) on 16 vCPUs (Intel Xeon).", "r²SCAN single point with band energies (12 atoms, 25 k-points, bands at 18 k-points, spin-polarised): 59 s on 4 vCPUs (Intel Xeon).", "r²SCAN+SOC single point with band energies, 2 runs (12 atoms, 25 k-points): 1.9 min (bands at 18 k-points) and 6.4 min (with a search for the band edges over many further k-points) on 16 vCPUs (Intel Xeon).", "Together these used 6.6 vCPU-hours."]}}